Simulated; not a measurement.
{"formula": "MoPt9Zn2", "space_group": "P4/mmm", "property": "electric field gradients and quadrupole couplings", "method": {"name": "r²SCAN", "program": "dft", "known_error": "These runs use the DFT code's usual PAW data, as the ground state did."}, "notes": ["The gradients are for atoms at rest. Vzz is the tensor's principal value of largest size. A coupling is the size of eQVzz/h, for the isotope's tabulated quadrupole moment Q (Stone, IAEA, INDC(NDS)-0833, 2021). A site's number counts its element's sites in the structure's order.", "Spin–orbit coupling is left out, which can move the gradients at and beside Pt. In our tests it moved some heavy elements' by next to nothing, and Bi's in Bi₂Se₃ by over half.", "The gradients are those of the magnetic state, whose order, uneven filling of the orbitals or slight distortion can give a site a gradient or an asymmetry that the structure's symmetry forbids. Where it makes a site's atoms differ, the largest is given. An NQR line leaves out the hyperfine field of that order, which would split it."], "caution": "Some of these results are doubtful; see the notes after them.", "values": {"sites": {"Mo": {"Vzz_1e21_V_per_m2": 1.32, "asymmetry": 0.0, "isotope": "95Mo", "quadrupole_coupling_size_MHz": 0.703, "highest_NQR_line_MHz": 0.211}, "Pt1": {"Vzz_1e21_V_per_m2": -5.63, "asymmetry": 0.0, "Vzz_axis": "along c"}, "Pt2": {"Vzz_1e21_V_per_m2": -8.56, "asymmetry": 0.06, "Vzz_axis": "at right angles to c"}, "Pt3": {"Vzz_1e21_V_per_m2": -5.98, "asymmetry": 0.0, "Vzz_axis": "along c"}, "Pt4": {"Vzz_1e21_V_per_m2": -7.32, "asymmetry": 0.04, "Vzz_axis": "at right angles to c"}, "Zn": {"Vzz_1e21_V_per_m2": 0.44, "asymmetry": 0.0, "isotope": "67Zn", "quadrupole_coupling_size_MHz": 1.3, "highest_NQR_line_MHz": 0.389}}}, "structure": {"cell": {"a": 3.913, "c": 11.687}, "sites": [["Mo", "1a", 0, 0, 0], ["Pt", "1c", 0.5, 0.5, 0], ["Pt", "2e", 0, 0.5, 0.5], ["Pt", "2h", 0.5, 0.5, 0.3335], ["Pt", "4i", 0, 0.5, 0.1652], ["Zn", "2g", 0, 0, 0.3395]], "relaxed_in": "r²SCAN", "starting_structure": "a calculated one from the Alexandria database"}, "ground_state": {"method": "r²SCAN", "program": "dft", "energy_above_hull_meV_per_atom": 0, "magnetic_order": "ferromagnetic", "kind_of_order_is_decided_in_this_method": false}, "notes_on_the_results": {"notes": ["At Pt1, a coarser mesh of k-points changes the gradient by 6%.", "By Löwdin's projections in the DFT code, Pt2's d orbitals hold 9.07 electrons, and dxy + dx²−y² − (dxz + dyz)/2 − dz² is +0.13, with z along the axis of Vzz; Pt3's d orbitals hold 9.07 electrons, and dxy + dx²−y² − (dxz + dyz)/2 − dz² is +0.13, with z along the axis of Vzz; Pt4's d orbitals hold 8.96 electrons, and dxy + dx²−y² − (dxz + dyz)/2 − dz² is +0.02, with z along the axis of Vzz. These counts move charge from anions to cations, so they compare only between sites with like neighbours, and to about 0.03 electron. A positive imbalance makes Vzz more positive, but uneven p orbitals, which aren't counted, often outweigh it.", "The gradient at Pt1, Pt2, Pt3 and Pt4 is what is left of large parts that cancel.", "At Mo and Zn, a coarser mesh of k-points may change the gradient by up to a quarter, or by 0.04 × 10²¹ V/m² where it is small.", "We haven't compared a gradient at Pt1, Pt2, Pt3 and Pt4 with measurement, so the known error doesn't cover it.", "The remaining notes are on the crystal's structure and ground state.", "The magnetic order is undecided, since the lowest states are too close to rank with confidence. DFT often gives a metal weak moments that the real one lacks, so this one's may not be real."]}, "run_times": {"this_property": ["r²SCAN single point with electric field gradients (12 atoms, 1,024 k-points, spin-polarised): 1.7 min on 16 vCPUs (Intel Xeon).", "r²SCAN single point with electric field gradients on a coarser k-mesh as a check (12 atoms, 486 k-points, spin-polarised): 3.2 min on 4 vCPUs (Intel Xeon).", "r²SCAN single point (12 atoms, 648 k-points, spin-polarised): 40 s on 16 vCPUs (AMD EPYC).", "Together these used 51 vCPU-minutes."]}}